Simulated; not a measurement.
{"formula": "Hf3NiRh2Ga2Al", "space_group": "Amm2", "property": "plasma frequency and Fermi velocity", "method": {"name": "r²SCAN", "program": "The DFT code and BoltzTraP2 26.3.1", "known_error": "In our tests on 28 metals, its plasma frequencies missed the measured ones by 13% in the median and were mostly too high, most of all in the magnets Fe and FeSn, at 1.7 and 2.6 times the measured."}, "notes": ["BoltzTraP2 interpolated the bands from 600 irreducible k-points. The sums over the Fermi surface are at 300 K, without spin–orbit coupling. The plasma frequency is Drude's, unscreened. All electrons are taken to have one mean free path λ, which isn't calculated. Correlations that make electrons heavier are left out."], "values": {"plasma_frequency_eV": 3.02, "rms_fermi_velocity_1e5_m_per_s": 3.13, "resistivity_times_mean_free_path_1e-16_ohm_m2": 20.9, "lowest_plasma_frequency_eV": 1.67, "highest_plasma_frequency_eV": 4.63, "resistivity_times_mean_free_path_along_best_axis_1e-16_ohm_m2": 10.4, "resistivity_times_mean_free_path_along_worst_axis_1e-16_ohm_m2": 43.1}, "structure": {"cell": {"a": 3.281, "b": 12.449, "c": 7.132}, "sites": [["Hf", "2a", 0, 0, 0], ["Hf", "4d", 0, 0.1994, 0.4104], ["Ni", "2a", 0, 0, 0.6086], ["Rh", "4e", 0.5, 0.1647, 0.1104], ["Ga", "4e", 0.5, 0.1296, 0.7344], ["Al", "2b", 0.5, 0, 0.354]], "relaxed_in": "r²SCAN", "starting_structure": "a calculated one from the Open Quantum Materials Database"}, "ground_state": {"method": "r²SCAN", "program": "dft", "energy_above_hull_meV_per_atom": 22, "magnetic_order": "none"}, "notes_on_the_results": {"notes": ["The plasma frequency is 4.63 eV along a, 1.77 along b and 1.67 along c, with a root mean square of 3.02. On their own k-mesh, these sums have 0.57 states per eV and atom at the Fermi level.", "The resistivity times λ is 10.4 × 10⁻¹⁶ Ω m² along a, 42.1 along b and 43.1 along c, with a harmonic mean of 20.9."]}, "run_times": {"this_property": ["r²SCAN single point with band energies (9 atoms, 288 k-points, bands at 100 k-points): 36 s on 4 vCPUs (AMD EPYC).", "r²SCAN single point with band energies, 4 runs (9 atoms, 288 k-points): from 20 s (bands at 240 k-points) to 28 s (bands at 320 k-points) on 16 vCPUs (AMD EPYC), summing to 1.7 min.", "BoltzTraP2, band interpolation and Boltzmann transport, 3 runs (9 atoms): from 5 s (5 bands, 100 irreducible k-points) to 6 s (6 bands, 600 irreducible k-points) on 4 vCPUs (AMD EPYC), summing to 16 s.", "Together these used 30 vCPU-minutes."]}}